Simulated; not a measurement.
{"formula": "MgNiP2O7", "space_group": "P-1", "property": "magnetic ordering temperature, exchange couplings and magnons", "method": {"name": "r²SCAN+U (U = 2.4 eV on Ni) fit to collinear orders' energies, with a classical Monte Carlo", "program": "The DFT code and UppASD 6.0.2", "known_error": "On oxides and fluorides with a U it was mostly too low, and came within a quarter of the measured ordering temperature for 7 of 9 in our first test but only 1 of 11 in a second, where it gave 0.1 to 2 times the measured one, and it was far too high for a ferromagnetic iodide."}, "notes": ["The couplings are from the energies of collinear orders, with the relaxed crystal held. 23 runs were made, in cells of up to 44 atoms. The k-meshes have 20 to 48 points.", "The magnons are from linear spin-wave theory without anisotropy.", "The Curie–Weiss temperature is much rougher than an ordering temperature, and can have the wrong sign where couplings compete.", "A coupling's neighbours are the number of such pairs that an atom of its first site has, on average.", "With the same couplings, quantum spins S would have mean-field and Curie–Weiss temperatures (S + 1)/S times as large as these classical ones.", "With a U the couplings and magnons may still be too strong. Classical spins order too low, which can hide that in the temperature.", "The remaining notes are on the crystal's structure and ground state.", "In our tests on oxides of divalent Mn or Ni, the gap in r²SCAN with a U was mostly too narrow, by up to 1.8 eV.", "r²SCAN+U can choose the wrong magnetic order, or give one to a crystal that really has none."], "structure": {"cell": {"a": 5.445, "b": 6.357, "c": 7.289, "alpha": 82.38, "beta": 87.24, "gamma": 71.73}, "sites": [["Mg", "2i", 0.1711, 0.3433, 0.3471], ["Ni", "2i", 0.2419, 0.836, 0.7997], ["P", "2i", 0.2659, 0.8039, 0.3869], ["P", "2i", 0.3126, 0.3131, 0.9065], ["O", "2i", 0.1031, 0.649, 0.431], ["O", "2i", 0.1087, 0.0459, 0.3268], ["O", "2i", 0.1433, 0.5466, 0.8293], ["O", "2i", 0.2009, 0.1301, 0.8843], ["O", "2i", 0.3977, 0.31, 0.1039], ["O", "2i", 0.4236, 0.7215, 0.2087], ["O", "2i", 0.447, 0.7862, 0.5465]], "relaxed_in": "r²SCAN+U (U = 2.4 eV on Ni)", "starting_structure": "a calculated one from the Alexandria database"}, "values": {"neel_temperature_K": 4.2, "mean_field_temperature_K": 8.9, "curie_weiss_temperature_K": -8.8, "model_keeps_the_order": true, "magnon_bandwidth_meV": 2.3, "fastest_magnon_speed_km_per_s": 1.4, "slowest_magnon_speed_km_per_s": 0.35, "mean_spins_with_what_they_induce_μB": {"Ni": 2.0}, "chief_couplings": [{"pair": "Ni–Ni", "distance_Å": 4.15, "neighbours": 1, "spins": "opposed", "J_meV": -0.08}, {"pair": "Ni–Ni", "distance_Å": 4.96, "neighbours": 1, "spins": "parallel", "J_meV": -0.11}, {"pair": "Ni–Ni", "distance_Å": 5.06, "neighbours": 1, "spins": "parallel", "J_meV": 0.1}, {"pair": "Ni–Ni", "distance_Å": 5.18, "neighbours": 1, "spins": "opposed", "J_meV": -1.14}, {"pair": "Ni–Ni", "distance_Å": 5.44, "neighbours": 2, "spins": "parallel", "J_meV": -0.01}, {"pair": "Ni–Ni", "distance_Å": 5.6, "neighbours": 1, "spins": "parallel", "J_meV": 0.01}, {"pair": "Ni–Ni", "distance_Å": 6.06, "neighbours": 1, "spins": "parallel", "J_meV": 0.02}, {"pair": "Ni–Ni", "distance_Å": 6.36, "neighbours": 2, "spins": "opposed", "J_meV": -0.51}, {"pair": "Ni–Ni", "distance_Å": 6.44, "neighbours": 1, "spins": "opposed", "J_meV": 0.0}, {"pair": "Ni–Ni", "distance_Å": 6.95, "neighbours": 2, "spins": "opposed", "J_meV": 0.0}, {"pair": "Ni–Ni", "distance_Å": 7.29, "neighbours": 2, "spins": "opposed", "J_meV": -0.02}]}, "ground_state": {"method": "r²SCAN+U", "program": "dft", "energy_above_hull_meV_per_atom": 4, "magnetic_order": "antiferromagnetic"}, "notes_on_the_results": {"notes": ["They are fitted to E = −Σ J e·e over pairs of unit vectors, so a positive J favours parallel spins. There are 12 couplings, out to 7.6 Å, which take in those of longer bonds. Of the couplings, 1 is too small to tell from none, and taken as none. The fit misses the energies by 0.00 meV per spin, where those energies span 2.3 meV per spin.", "All of one atom's couplings add up to: Ni +2.29 meV. In such a sum each counts as positive where it favours this order. In the model, parallel spins lie 2.3 meV per spin above this order, with the structure held.", "In the model this order is stable against every small turn, so no spiral, canting or other order lies lower."]}, "run_times": {"this_property": ["r²SCAN+U single point, 23 runs (spin-polarised): from 7 s (22 atoms, 48 k-points) to 44 s (44 atoms, 24 k-points) on 16 vCPUs, summing to 6.6 min.", "UppASD, classical Heisenberg Monte Carlo temperature scan with the model's ground state and spin waves (4 spins and 30 couplings per cell, supercells of some thousands of spins): 15 s on 16 vCPUs (Intel Xeon).", "Together these used 1.8 vCPU-hours."]}}